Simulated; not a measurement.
{"formula": "Ca2Pd2P", "space_group": "Immm", "property": "optical response and colour of a metal", "method": {"name": "r²SCAN", "program": "dft", "known_error": "In our tests on 21 metals, its reflectance near 633 nm missed the measured one by 4 percentage points in the median, but by 19 to 28 in copper, TiN and AuAl₂, and in an earlier test by 38 in VN."}, "notes": ["The spectrum is that of independent particles, without local fields or spin–orbit coupling. The free electrons' damping isn't calculated, but taken as 0.1 eV. The transitions between bands are smeared by 0.1 eV, and their lifetimes, which would smooth peaks and dips, are left out.", "A reflectance is a flat surface's at normal incidence, and the colour is that of its mirror reflection in daylight. They and ε are means over polarisations. The film is free-standing and has that mean ε, and the sunlight is AM1.5G. The sphere is far smaller than the wavelength, and a value for a range is a mean over photon energy. The dip is the lowest clear local minimum from 390 to 750 nm, and its place is only rough.", "The lowest plasmon is taken as the first energy at which ε₁ rises through zero with an ε₂ under 2, or under 5 if that zero is sharp. The strongest peak of energy loss can lie far higher. Over 8 eV ε₁ often grazes zero, so the plasmon can be many eV wide, and another zero could have counted. Its energy hasn't been tested against measurement."], "values": {"unscreened_plasma_energy_of_free_electrons_eV": 3.69, "least_unscreened_plasma_energy_over_polarisations_eV": 0.34, "polarisation_of_plasmon_and_onset": "along a", "lowest_plasmon_eV": 11.27, "interband_onset_eV": 0.4, "reflectance_percent": {"450 nm": 40, "550 nm": 52, "633 nm": 54, "650 nm": 53}, "permittivity_at_633_nm": {"ε1": 7.2, "ε2": 22}, "dip_in_reflectance": {"wavelength_nm": 400, "reflectance_percent": 35}, "interband_ε2": {"0.5 eV": 1.3, "0.75 eV": 3.8, "1 eV": 7.5, "1.25 eV": 10, "1.5 eV": 8.6, "2 eV": 21, "3 eV": 7.5, "5 eV": 6.3}, "colour_CIELAB": {"L*": 77, "a*": -1, "b*": 11, "C*": 11}, "sunlight_absorbed_by_an_opaque_piece_percent": 51, "daylight_through_a_10_nm_film_percent": 27, "width_of_hyperbolic_range_eV": 1.02, "absorption_of_a_small_sphere_in_water_um2_per_um3": {"400 to 700 nm": 19, "700 to 1350 nm": 5.0}, "mean_interband_ε2_from_800_to_2500_nm": 6.8}, "structure": {"cell": {"a": 4.268, "b": 5.467, "c": 8.576}, "sites": [["Ca", "4i", 0, 0, 0.3063], ["Pd", "4g", 0, 0.2483, 0], ["P", "2b", 0, 0.5, 0.5]], "relaxed_in": "r²SCAN", "starting_structure": "a calculated one from the Alexandria database"}, "ground_state": {"method": "r²SCAN", "program": "dft", "energy_above_hull_meV_per_atom": 101, "magnetic_order": "none"}, "notes_on_the_results": {"notes": ["The free electrons' plasma energy is 3.69 eV (6.1 along a, 2.0 along b and 0.3 along c). The plasmon is given for light polarised along a, where the crystal conducts best. That polarisation's ε₁ first rises through zero at 1.54 eV, but with an ε₂ of 7.8 that is too damped to count as a plasmon. The lowest zero that is sharp, or has little loss, is the plasmon at 11.27 eV.", "Up to 8 eV, the mean ε₂ of the transitions between bands has a local peak of 21 at 2.0 eV. For light polarised along a, the ε₂ of the transitions between bands first reaches 1 at 0.40 eV. A clear window, in which it stays under 1 just above the plasmon, is looked for only where the plasmon lies under 5 eV.", "At 633 nm, by axis, ε is −4.7 + 16i along a, 18 + 20i along b and 8.6 + 29i along c. Depending on the polarisation, it reflects 57% along a, 49% along b and 56% along c, a contrast of 7 points by the unrounded values.", "Between 0.5 and 5 eV, a small sphere of it in water absorbs with its most prominent peak at 1.48 eV, where its cross-section for each volume is 10 μm² per μm³ and ε is −2.8 + 7.4i for the polarisation that absorbs most. By 5 eV that cross-section has risen further, to 70. The sphere's plasmon needs ε₁ near −3.5 and a small ε₂.", "From 0.3 eV, the lowest energy that is looked at, to 1.32 eV the crystal is hyperbolic: ε₁ is negative for one polarisation and positive for another, and in both larger in size than ε₂. The loss matters least at 0.51 eV, where ε is −117 + 30i along a, 6.6 + 3.4i along b and 16 + 0.83i along c. Its upper end is set by the negative ε₁, and just beyond it ε is −9.1 + 9.2i along a."]}, "run_times": {"this_property": ["r²SCAN single point with independent-particle optics (5 atoms, 600 k-points, 81 bands, k·p interpolation between the k-points): 79 s on 4 vCPUs (Intel Xeon)."]}}